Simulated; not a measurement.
{"formula": "MgVAsO6", "space_group": "P-31c", "property": "relaxed structure and formation energy", "method": {"name": "r²SCAN", "program": "dft", "known_error": "On oxides and halides in our tests, it missed measured formation enthalpies by 0.07 eV per atom and volumes by 1% on average. Its competing phases and elements may have used one too. Put on one zero, their energies agreed within 0.13 meV per atom in nine of ten, but about one magnetic run in fifty ended in another state."}, "notes": ["A learned potential took the relaxation's first steps, and DFT finished it. No distortion of lower symmetry was looked for, except any that an order of spins or orbitals brings, so the crystal may be unstable against one.", "The hull is built from a list of measured and predicted phases of these elements, in the same method. Most of those were relaxed by a learned potential and then loosely by DFT, which in a few left the potential's cell as it was.", "In our tests the cohesive energies of 22 transition metals missed by 0.4 eV per atom on average, and a compound carries its elements' errors in proportion.", "Our list of phases has no other structure of this formula, so none was compared.", "The gap in r²SCAN is typically 20 to 30% too narrow, by our tests."], "structure": {"cell": {"a": 4.832, "c": 9.005}, "sites": [["Mg", "2b", 0, 0, 0], ["V", "2c", "1/3", "2/3", 0.25], ["As", "2d", "2/3", "1/3", 0.25], ["O", "12i", 0.0072, 0.3657, 0.6378]], "relaxed_in": "r²SCAN", "before_relaxation": {"source": "a calculated one from the Alexandria database", "space_group": "P-31c", "cell": {"a": 4.911, "c": 9.14}, "sites": [["Mg", "2b", 0, 0, 0], ["V", "2c", "1/3", "2/3", 0.25], ["As", "2d", "2/3", "1/3", 0.25], ["O", "12i", 0.0067, 0.3651, 0.6375]]}}, "values": {"formation_energy_eV_per_atom": -2.141, "energy_above_hull_meV_per_atom": 82, "cohesive_energy_eV_per_atom": 5.06, "band_gap_eV": 1.74, "gap_is_direct": false, "least_direct_gap_eV": 1.82, "density_g_per_cm3": 4.49, "volume_Å3_per_atom": 10.11, "magnetic_order": "none", "dimensions_of_bonding": 3, "is_polar": false, "nearest_neighbours_Å": {"As–O": 1.82, "V–O": 1.87, "Mg–O": 2.14}, "neighbours": {"Mg": "6 O at 2.14 Å [MgO₆ octahedron]", "V": "6 O at 1.87 Å [VO₆ octahedron, angles 81 to 94°]", "As": "6 O at 1.82 Å [AsO₆ octahedron, angles 83 to 93°]", "O": "1 As at 1.82 Å, 1 V at 1.87 Å (As–O–V 98°) and 1 Mg at 2.14 Å"}, "shortest_distances_of_other_pairs_Å": {"Mg–V": 3.58}, "lowest_mixture_of_other_formulas": [{"formula": "MgAs2O6", "space_group": "P-31m", "share_of_atoms": 0.5, "formation_energy_eV_per_atom": -1.771, "structure_is_by_analogy": true}, {"formula": "MgV2O6", "space_group": "C2/c", "share_of_atoms": 0.5, "formation_energy_eV_per_atom": -2.676, "structure_is_by_analogy": true}], "energy_above_that_mixture_meV_per_atom": 82}, "notes_on_the_results": {"notes": ["Through its 6 O, Mg shares corners with 6 V and 6 As. Through its 6 O, V shares edges with 3 As, and corners with 6 Mg. Through its 6 O, As shares edges with 3 V, and corners with 6 Mg.", "The formation energy is relative to hcp Mg, bcc V, black As (not its usual form) and O₂ molecules.", "The MgV₂O₆ in the mixture lies 13 meV per atom below a measured form, which is in space group C2/m (COD 1522587).", "No moments survive from a start with parallel spins.", "The band gap is indirect, from a point near k = (0.25, 0, 0) to Γ. The least direct gap lies at Γ. Here k is in the reciprocal axes of the conventional cell."]}, "run_times": {"relaxation_and_ground_state": ["The learned potential PET-OMat, first guess at the structure, which DFT may not use (18 atoms): 8 s on 4 vCPUs (AMD EPYC).", "r²SCAN single point, 2 runs (18 atoms): 13 s (75 k-points, spin-polarised) and 15 s (256 k-points) on 4 vCPUs (AMD EPYC).", "r²SCAN relaxation (18 atoms, 75 k-points, 6 steps): 14 s on 4 vCPUs (AMD EPYC).", "r²SCAN single point with band energies (18 atoms, 75 k-points, bands at 69 k-points): 6 s on 16 vCPUs (AMD EPYC).", "r²SCAN single point with band energies (18 atoms, 75 k-points, bands at 15 k-points): 12 s on 4 vCPUs (AMD EPYC).", "Together these used 5.7 vCPU-minutes."]}}